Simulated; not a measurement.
{"formula": "BaPdIn3", "space_group": "I4mm", "property": "Bader charges", "method": {"name": "r²SCAN, with Bader's analysis of the density", "program": "our DFT code", "known_error": "In our tests on over 100 crystals, our DFT code's and VASP's mean charges of an element differed by 0.01 e in the median, and by about 0.3 e at most, in perchlorates, where our DFT code's match a calculation with all the electrons."}, "notes": ["Sites are numbered by element in the order of the structure's list, and are given only where an element's atoms differ by 0.05 e or more.", "A Bader charge is not an oxidation state: in a salt it's usually smaller, and in an alloy it also counts how the atoms share the space.", "Our own script averages the atoms' charges, and gives any maximum of the density on a bond between two like atoms of a non-metal or metalloid to those atoms.", "Electrons between the atoms, as in an electride, count as an atom's unless the density has a maximum there."], "structure": {"cell": {"a": 4.814, "c": 11.722}, "sites": [["Ba", "2a", 0, 0, 0], ["Pd", "2a", 0, 0, 0.3687], ["In", "2a", 0, 0, 0.5989], ["In", "4b", 0, 0.5, 0.2582]], "relaxed_in": "r²SCAN", "starting_structure": "a calculated one from the Open Quantum Materials Database"}, "values": {"mean_charges_e": {"Ba": 1.26, "Pd": -0.95, "In": -0.1}, "charges_of_unlike_sites_e": {"In1": -0.34, "In2": 0.01}, "mean_basin_volumes_Å3": {"Ba": 28.1, "Pd": 26.1, "In": 27.2}}, "ground_state": {"method": "r²SCAN", "program": "our DFT code", "energy_above_hull_meV_per_atom": 8, "magnetic_order": "none"}, "notes_on_the_results": {"notes": ["The remaining notes are on the crystal's structure and ground state.", "Another structure of this formula, one from Alexandria in space group Cmcm, lies 7 meV per atom below the crystal."]}, "run_times": {"this_property": ["Our DFT code, r²SCAN single point with Bader charges (5 atoms, 864 k-points): 23 s on 4 vCPUs (AMD EPYC)."]}}